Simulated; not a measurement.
{"formula": "MnP4O12", "space_group": "P2_1", "property": "spontaneous polarisation and its reversal", "method": {"name": "r²SCAN+U (U = 1.7 eV on Mn), with a search for a non-polar structure from which the Berry phase could be followed, at 0 K", "program": "The DFT code, with our own scripts for that search", "known_error": "The error of these figures isn't known, since our tests against measurement counted no such run."}, "notes": ["The search went on to far references, which take a large shear, or a shift of over 1.2 Å for some atom or 0.56 Å as a root mean square.", "Of six far references that were found, DFT was given only the one that a learned potential, PET-OMat, chose after relaxing each itself. No value here is the potential's.", "References were sought only in the crystal's primitive cell. An antipolar order that needs a larger cell wasn't tried, and could lie far lower, even below the crystal.", "The remaining notes are on the crystal's structure and ground state.", "In our tests on oxides, the gap in r²SCAN with a U missed measured ones by 0.5 eV on average, and was about as often too wide as too narrow.", "r²SCAN+U can choose the wrong magnetic order, or give one to a crystal that really has none."], "caution": "Some of these results are doubtful; see the notes after them.", "structure": {"cell": {"a": 5.018, "b": 13.242, "c": 7.259, "beta": 101.63}, "sites": [["Mn", "2a", 0.009, -0.0001, 0.0139], ["P", "2a", 0.2758, 0.5943, 0.3624], ["P", "2a", 0.3854, 0.9449, 0.4103], ["P", "2a", 0.4686, 0.3633, 0.9303], ["P", "2a", 0.4816, 0.136, 0.949], ["O", "2a", 0.1228, 0.5086, 0.2431], ["O", "2a", 0.1336, 0.9829, 0.273], ["O", "2a", 0.1365, 0.688, 0.3862], ["O", "2a", 0.1968, 0.3781, 0.9835], ["O", "2a", 0.2139, 0.1212, 1.0091], ["O", "2a", 0.2827, 0.5785, 0.9344], ["O", "2a", 0.3037, 0.9272, 0.9624], ["O", "2a", 0.3531, 0.8945, 0.5813], ["O", "2a", 0.4192, 0.5429, 0.5536], ["O", "2a", 0.4423, 0.7511, 0.0211], ["O", "2a", 0.4464, 0.3756, 0.7135], ["O", "2a", 0.4586, 0.1149, 0.7354]], "relaxed_in": "r²SCAN+U (U = 1.7 eV on Mn)", "starting_structure": "a calculated one from the Alexandria database"}, "values": {"spontaneous_polarisation_μC_per_cm2": null, "switching_barrier_upper_bound_meV_per_atom": null, "polar_well_depth_upper_bound_meV_per_atom": null, "ideal_switching_field_upper_bound_MV_per_cm": null}, "ground_state": {"method": "r²SCAN+U", "program": "dft", "energy_above_hull_meV_per_atom": 41, "magnetic_order": "ferromagnetic", "kind_of_order_is_decided_in_this_method": false}, "notes_on_the_results": {"notes": ["No polarisation or barrier is given. The reference is a non-polar structure halfway to the reversed crystal, but the electrons' state and its Berry phase couldn't be followed smoothly to it. Each atom is taken straight to a nearby place of its kind in the reversed copy, so routes on which a group turns far, and most on which layers slide, aren't tried.", "Relaxed with its symmetry held, the reference has space group P2_1/m, and came out 1.4 meV per atom below the crystal.", "With its own axes and origin, it has a = 5.098 Å, b = 12.962 Å, c = 7.061 Å and beta = 101.37°, with Mn at 2a (0, 0, 0), P at 4f (0.3144, 0.1387, 0.3415), P at 4f (0.4948, 0.6375, 0.0156), O at 2e (0.1766, 0.25, 0.2842), O at 2e (0.418, 0.25, 0.9111), O at 4f (0.1107, 0.0594, 0.2449), O at 4f (0.2303, 0.6152, 0.0707), O at 4f (0.275, 0.067, 0.9028), O at 4f (0.4321, 0.1268, 0.5444) and O at 4f (0.4538, 0.6411, 0.7894).", "This reference did relax, but we give no depth for the polar well where a calculation on its route failed or is in doubt.", "A far one, in space group C222_1, lies 114 meV per atom above the crystal. It gives no polarisation, since it came out with no gap, or one under 0.15 eV, which in a magnet may be a failing of the calculation.", "The reference lies below the crystal, so the crystal is at best metastable.", "The remaining notes are on the crystal's structure and ground state.", "Another structure of this formula, one from the Materials Project in space group Pbcn, lies 9 meV per atom below the crystal.", "The magnetic order is undecided, since the lowest states are too close to rank with confidence."]}, "run_times": {"this_property": ["r²SCAN+U relaxation, 4 runs (34 atoms, spin-polarised): from 34 s (80 k-points, 2 steps) to 79 s (24 k-points, 21 steps) on 16 vCPUs (AMD EPYC), summing to 4.2 min.", "r²SCAN+U single point with band energies, 3 runs (34 atoms, 80 k-points, spin-polarised): from 39 s (bands at 21 k-points) to 2.3 min (bands at 63 k-points) on 16 vCPUs, summing to 3.7 min.", "r²SCAN+U single point with Berry-phase polarisation, 12 runs (34 atoms, 40 k-points, spin-polarised): 26 to 40 s each on 16 vCPUs (AMD EPYC), summing to 6.1 min.", "The learned potential PET-OMat, screening of polarisation-switching paths (34 atoms, 6 paths): 2.1 min on 4 vCPUs (AMD EPYC).", "r²SCAN+U single point (34 atoms, 216 k-points, spin-polarised): 66 s on 16 vCPUs (AMD EPYC).", "Together these used 4.2 vCPU-hours."]}}